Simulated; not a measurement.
{"formula": "InCrO4Cl", "space_group": "C2/m", "property": "band gap", "method": {"name": "HSE06, without phonons or spin–orbit coupling, but for the values that name the coupling", "program": "dft", "known_error": "We have no test on chromates, and in our tests on 35 oxides of other early transition metals with wide gaps, HSE06 lay 1.0 eV above the measured edge of absorption on average."}, "notes": ["The chromate ion also absorbs light below this gap, by an excitation within the ion, so the gap is no edge of absorption.", "HSE06's band edges were sought on its k-mesh, at points where the ground state's bands lie at or near their edges, and where its own levels pointed to a narrower gap. So a place that symmetry doesn't fix is usually taken from those bands, and is only rough.", "Coordinates of k are in the reciprocal axes of the conventional cell."], "structure": {"cell": {"a": 8.771, "b": 6.883, "c": 8.997, "beta": 116.46}, "sites": [["In", "4i", 0.0498, 0, 0.2244], ["Cr", "4i", 0.3103, 0, 0.6621], ["Cl", "4i", 0.2112, 0, 0.0533], ["O", "4i", 0.1307, 0, 0.6757], ["O", "4i", 0.2669, 0, 0.4647], ["O", "8j", 0.076, 0.3084, 0.2463]], "relaxed_in": "r²SCAN", "starting_structure": "a calculated one from the Alexandria database"}, "values": {"band_gap_eV": 3.62, "gap_type": "indirect", "valence_top_at": "Γ", "conduction_bottom_at": "near k = (0.72, 0, −0.59)", "least_direct_gap_eV": 3.73, "least_direct_gap_at": "near k = (0.79, 0, −0.57)", "band_gap_with_spin_orbit_eV": 3.61}, "ground_state": {"method": "r²SCAN", "program": "dft", "energy_above_hull_meV_per_atom": 0, "band_gap_eV": 2.61, "magnetic_order": "none"}, "notes_on_the_results": {"notes": ["The gap with spin–orbit coupling is HSE06's, less the 0.01 eV that the coupling takes from the gap in r²SCAN on this structure."]}, "run_times": {"this_property": ["HSE06 single point with band energies (14 atoms, 48 k-points, bands at 6 k-points): 29 s on 16 vCPUs (Intel Xeon).", "r²SCAN+SOC single point with band energies (14 atoms, 48 k-points, with a search for the band edges over many further k-points): 26 s on 16 vCPUs (AMD EPYC).", "Together these used 15 vCPU-minutes.", "Of these, the runs added for a study of the band edges with spin–orbit coupling (methods run: r²SCAN+SOC) used 6.9 vCPU-minutes.", "A calculation may also rest on runs that weren't added for it."]}}